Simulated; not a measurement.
{"fragment": "Mo(CH2CHCH2)Cp(CO)2", "formula": "MoC10H10O2", "covered_by": "CH2CHCH2*, 3 in the cell, or 1.8 a nm²", "abbreviations": {"Cp": "cyclopentadienyl, C5H5"}, "face": "Mo(321)", "about": "Part of a network of reactions for the thermal atomic layer deposition of Mo on itself. The slab was cut from the crystal at rev-vdW-DF2's lattice (a = 3.149 Å), and is 8.2 Å thick, with its lowest 45% of atoms held. It has narrow (110) terraces, between close-packed steps. In rev-vdW-DF2's tests of this slab with Cl, CO and an adatom, a finer k-mesh than the energies' moved an energy of adsorption by up to 0.02 eV (0.9%), a wider cell (where the site was the same) by 0.010 eV (0.5%), and more held layers by 0.007 eV (0.4%), where the percentages are of those energies' mean size.", "method": "Plane-wave PAW DFT in our DFT code. rev-vdW-DF2 made the structures and vibrations, from starts that learned potentials proposed, and r²SCAN+rVV10, optB88-vdW and RPBE are single points on those structures. optB88-vdW is close kin to rev-vdW-DF2, so their agreement shows little. RPBE has no dispersion, so it binds large fragments too weakly, to the slab and to each other. A star marks what is adsorbed. Energies are electronic, with no zero-point energy unless they say so. PET-MAD ran with D3 dispersion. The slab is Mo99, with its lowest 45 atoms held, in a cell of 1.67 nm² by 25 Å, with a dipole correction. Its k-mesh is 2×2 shifted for structures and 2×2 shifted for energies, which are extrapolated from a Gaussian smearing of 0.2 eV. Each energy had a search for lower electronic states. rev-vdW-DF2's also tested for a magnet, and the other methods have spin only where it found one. In a bond or a structure the slab's atoms are marked (s) and the layer's (l), and z is from the slab's highest atom under the layer alone. Atoms count as bonded within 1.22 times the sum of their covalent radii plus 0.1 Å, and hollows of different stacking aren't told apart. Wavenumbers are with the slab held still, so by the reduced mass the stretch of a bond to one of its atoms is too low, by up to about half where that atom is much the lighter. The layer is held still too, so the stretch of a heavy atom's bond to one of its light atoms can be several times too low. The layer's copies are spectators, and whatever the equation names is added to them. Every structure has that same count, which stay whole on the slab but are arranged anew, and its energy is taken against the layer alone, as its own search arranged it, which needn't be the lowest way. What is added can squeeze the spectators into the rest of a small cell, which can cost more than on a wide face at this coverage. Only a metal atom that is added, bare or in a complex, may bond to spectators, and not if one of its ligands is their like. Any other bond to one counts as another species, and so as another step. Whether such a layer would form, or last at a process's temperature, isn't tested here.", "the_layer_alone_in_rev-vdW-DF2": {"copies_by_their_bonds": {"C to 1 Mo; C to 2 Mo (×2)": 3}}, "known_errors": ["Against 9 binding energies of H, O and small molecules on Ru, Rh and Ir, derived from measurements, the mean absolute error was 0.33 eV (29% of the mean size) in rev-vdW-DF2, 0.49 (43%) in r²SCAN+rVV10, 0.33 (29%) in optB88-vdW and 0.29 (25%) in RPBE. In rev-vdW-DF2, all of them were too strong. RPBE's error is mostly that of NH₃ and two alkanes, which it binds too weakly or not at all. In rev-vdW-DF2, 7 differences between them of over 0.2 eV (0.61 on average) were 25% off, and 100% had the right sign. So rev-vdW-DF2 missed our pass mark (0.2 eV and 25%, with differences under 50% off and 85% right in sign). Trends between faces are barely tested. No measured case had a halogen, a precursor or a large ligand, or was on Mo or a compound.", "In all 26 whole reactions that were checked against tabulated enthalpies (of metal halides, carbonyls and RuO₄), all four methods put the way from the gaseous precursor to the film too far uphill, by a mean 1.6 to 1.9 eV a molecule (47% to 57% of the mean size). Their spread doesn't show this error, and how it's shared among the steps is unknown.", "That check is of clean faces. Among spectators only two values were checked, water's binding among O on Ru and CO's barrier to burning among O on Rh (with 0.44 of a layer, against the measured 0.5), and the mean absolute error was 0.18 eV (20% of the mean size) in rev-vdW-DF2, 0.33 (37%) in r²SCAN+rVV10, 0.18 (21%) in optB88-vdW and 0.27 (30%) in RPBE. These are too few for a pass.", "A lower arrangement may exist. A fragment that is no step's reactant has seldom had such a start.", "Of 161 random states and tops on covered faces, a search twice as long from another seed found one lower by over 0.1 eV for 29 (18%), by 1.12 eV at most, and only a higher one for 25. It found one for 1 of the 2 that had none.", "In 14 random cases with no spin in the narrower cells, VASP's r²SCAN+rVV10 gave the saddles' heights over their two ends within 0.008 eV of this program's on average (1.0% of their mean size), and 0.04 eV at worst."], "search": "The learned potential PET-MAD relaxed 56 starts, and then 32 changes to the lowest. The starts brought the free molecule down onto the layer or into a hole in it, or took its poses from the clean face, so a lower form may lie behind a barrier. One more had DFT's state on the clean face, held while the spectators settled. Some were set aside, as it broke up (2 starts). Another learned potential relaxed the lowest again. DFT relaxed 7 of the proposed structures. The given state is from one that was taken from the path of a step.", "reaction": "Mo(CH2CHCH2)Cp(CO)2(g) → Mo(CH2CHCH2)Cp(CO)2*", "its_energy_eV": {"covered": {"rev-vdW-DF2": -5.21, "r²SCAN+rVV10": -5.85, "optB88-vdW": -4.67, "signs": "agree"}, "clean": {"rev-vdW-DF2": -5.69, "r²SCAN+rVV10": -6.36, "optB88-vdW": -5.18, "RPBE": -2.35}}, "rise_from_the_clean_face_eV": {"rev-vdW-DF2": 0.47, "r²SCAN+rVV10": 0.5, "signs": "agree"}, "entrance": "PET-MAD pressed the molecule through the layer onto the slab and lifted it off in several ways, and DFT relaxed only the highest point of the lowest one or two, with the height of its centre held and springs that keep its bonds from stretching far, which can raise it. A point whose layer then moved by over 0.8 Å is passed over, so the easiest way in may be lower. It lay 4.7 Å from the slab, and at -0.21 eV against the free molecule in rev-vdW-DF2. So no clear barrier over the gas was seen, but the potential may hide one further in. The layer moved by up to 0.3 Å in that relaxation, so a point further in may lie higher.", "in_rev-vdW-DF2": {"bonded": "Mo to 6 Mo; C to 3 Mo (×3); H to 1 Mo (×3); C to 1 Mo (×6); C to 2 Mo; O to 1 Mo (×2)", "bonded_on_the_clean_face": "Mo to 6 Mo; C to 3 Mo (×3); H to 1 Mo (×3); C to 1 Mo (×6); C to 2 Mo; O to 1 Mo (×2)", "bonds_to_the_slab_Å": {"Mo1–Mo(s)": [2.58, 2.65, 2.93, 2.98, 3.01, 3.12], "C2–Mo(s)": [2.22, 2.27, 2.33], "H3–Mo(s)": [2.0], "H4–Mo(s)": [1.89], "C5–Mo(s)": [2.57], "C7–Mo(s)": [2.42], "H9–Mo(s)": [2.0], "C10–Mo(s)": [2.44], "C12–Mo(s)": [2.39], "C14–Mo(s)": [2.3], "C16–Mo(s)": [2.25], "C18–Mo(s)": [2.35, 2.67], "C20–Mo(s)": [2.09, 2.25, 2.28], "O21–Mo(s)": [2.12], "C22–Mo(s)": [2.22, 2.34, 2.52], "O23–Mo(s)": [2.25]}, "own_bonds_Å": {"C2–H3": 1.16, "C2–H4": 1.27, "Mo1–C5": 2.53, "C2–C5": 1.46, "Mo1–C7": 2.28, "C5–C7": 1.44, "C7–H9": 1.17, "C10–C12": 1.42, "C12–C14": 1.43, "Mo1–C16": 2.51, "C14–C16": 1.46, "C10–C18": 1.43, "C16–C18": 1.45, "Mo1–C20": 2.23, "C20–O21": 1.32, "Mo1–C22": 2.08, "C22–O23": 1.27}, "bader_charge_e": -3.17, "bader_charges_e": {"Mo1": 0.8, "C2": -0.55, "C5": -0.13, "C7": -0.36, "C10": -0.16, "C12": -0.12, "C14": -0.16, "C16": -0.24, "C18": -0.21, "C20": -0.16, "O21": -1.08, "C22": 0.13, "O23": -1.13}, "work_function_eV": {"the_layer_alone": 3.95, "with_it": 3.72}, "wavenumbers_cm-1": "99 120 139 147 170 178 188 195 215 239 247 260 284 297 313 322 338 339 364 372 395 407 422 460 486 551 569 589 675 729 744 748 758 788 798 848 878 907 932 955 998 1008 1032 1054 1068 1077 1119 1135 1173 1182 1212 1232 1284 1336 1338 1342 1374 1381 1401 1508 2086 2340 2773 3003 3028 3091 3111 3114 3145", "to_the_nearest_spectators_Å": ["H19–C(l) 2.46", "O23–C(l) 2.90", "H9–C(l) 2.96"], "structure_Å": "Mo1 0.00 0.00 0.72; C2 -3.28 -1.22 0.43; H3 -4.32 -1.22 0.93; H4 -3.10 -2.47 0.33; C5 -2.29 -0.80 1.43; H6 -2.65 -0.13 2.22; C7 -1.18 -1.67 1.73; H8 -0.86 -1.64 2.78; H9 -1.48 -2.79 1.52; C10 3.79 -2.06 2.09; H11 4.87 -2.19 2.06; C12 2.85 -3.13 2.21; H13 3.11 -4.18 2.28; C14 1.54 -2.58 2.34; H15 0.67 -3.15 2.63; C16 1.66 -1.13 2.24; H17 0.95 -0.38 2.66; C18 3.06 -0.82 2.09; H19 3.44 0.20 2.16; C20 1.66 1.42 0.31; O21 2.33 2.24 1.11; C22 -1.17 1.68 1.08; O23 -1.97 2.27 1.86; Mo(s) 1.98 0.38 -1.48; Mo(s) -0.37 -1.02 -1.62; Mo(s) -0.16 2.12 -0.86; Mo(s) -2.48 0.54 -0.76; Mo(s) -0.22 -3.03 -0.02; Mo(s) 2.22 -1.97 0.22; Mo(s) -2.79 -2.38 -1.53; Mo(s) -4.98 -0.62 -0.86; Mo(s) 4.55 -0.41 -0.09; Mo(s) 2.29 3.33 -0.71; Mo(s) -2.08 3.57 0.03; C(l) 5.85 0.72 2.18; C(l) -1.23 5.07 1.81; C(l) -2.27 -5.60 1.97"}, "doubts": ["Some of these results are doubtful; see the notes after them."], "notes_on_the_results": {"doubts": ["Mo(CH2CHCH2)Cp(CO)2* has a ring that lies on the surface, and holds its Mo by only one carbon, so it's well on the way to splitting.", "Mo(CH2CHCH2)Cp(CO)2* on the clean face has a ring that lies on the slab, and holds its Mo by only one carbon, so it's well on the way to splitting.", "In rev-vdW-DF2 1 of 5 starts of Mo(CH2CHCH2)Cp(CO)2* on the clean face didn't stay as they were. The lowest of those became MoCp(CO)2* + CH2CHCH2*, 0.60 eV above the given state, which may be short-lived."]}, "run_times": ["a search for a fragment's layers with the learned potential PET-MAD (203 atoms): 6,594 s on 16 vCPUs (Intel Xeon).", "anneals by molecular dynamics, and relaxations with a learned potential, and not DFT (123 atoms): 60 s on one shared H100.", "relaxations with a learned potential, and not DFT, 2 runs (123 to 146 atoms): 2 to 4 s each on one shared H100.", "rev-vdW-DF2 relaxation of a slab in our DFT code, 12 runs (123 to 146 atoms): 245 to 831 s each on 16 vCPUs (AMD EPYC, Intel Xeon).", "rev-vdW-DF2 single point on a slab in our DFT code, with a search for lower electronic states, 7 runs (123 to 146 atoms): 55 to 1,129 s each on 16 vCPUs (AMD EPYC, Intel Xeon).", "a search for a fragment's poses with the learned potential PET-MAD (122 atoms): 4,320 s on 16 vCPUs (Intel Xeon).", "a search for a fragment's poses among spectators with the learned potential PET-MAD (146 atoms): 2,371 s on 16 vCPUs (Intel Xeon).", "a search for spectators' places around a held fragment with the learned potential PET-MAD (146 atoms): 447 s on 16 vCPUs (Intel Xeon).", "r²SCAN+rVV10 single point on a slab in our DFT code, with a search for lower electronic states, 4 runs (123 to 146 atoms): 272 to 1,068 s each on 16 vCPUs (AMD EPYC, Intel Xeon).", "optB88-vdW single point on a slab in our DFT code, with a search for lower electronic states, 4 runs (123 to 146 atoms): 88 to 557 s each on 16 vCPUs (AMD EPYC, Intel Xeon).", "RPBE single point on a slab in our DFT code, with a search for lower electronic states, 4 runs (123 to 146 atoms): 47 to 83 s each on 16 vCPUs (AMD EPYC).", "rev-vdW-DF2 force constants of an adsorbate by finite differences in our DFT code, 4 runs (146 atoms): 1,302 to 2,896 s each on 16 vCPUs (AMD EPYC, Intel Xeon).", "rev-vdW-DF2 relaxation with a molecule's height held in our DFT code, with the learned potential PET-MAD choosing the steps, 2 runs (146 atoms): 563 to 1,508 s each on 16 vCPUs (AMD EPYC, Intel Xeon)."]}